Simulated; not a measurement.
{"formula": "HgGa2Se4", "space_group": "I-4", "property": "Pockels effect", "method": {"name": "r²SCAN perturbation theory for χ⁽²⁾, the Raman tensors and the Born charges, and r²SCAN+rVV10 finite displacements for the vibrations at Γ, in a clamped cell at 0 K and at low optical frequency", "program": "The DFT code, with our own scripts for combining those by Veithen, Gonze and Ghosez's formula", "known_error": "In our tests on three crystals whose gaps in r²SCAN are under 1.5 eV, CdSe's r was 0.9 times the measured one, GaAs's 1.4 times, and CuCl's had the wrong sign."}, "notes": ["r is in Voigt's notation, with x, y and z along a, b and c. Symmetry gives the entries that aren't listed, and all change sign in the inverted crystal.", "Each largest value is over all polarisations of the light and directions of the field. The field's sense, which isn't given, is the one that makes r positive, and its parts' signs follow that.", "A field E changes the refractive index n by −n³rE/2.", "The tests that give the known error had no compound of Hg.", "The values leave out spin–orbit coupling.", "The remaining notes are on the crystal's structure and ground state.", "The gap in r²SCAN+rVV10 is typically 20 to 30% too narrow, by our tests.", "With spin–orbit coupling a gap in r²SCAN+rVV10 is usually too narrow, so it needn't be nearer the real one than the gap without."], "structure": {"cell": {"a": 5.756, "c": 10.782}, "sites": [["Hg", "2a", 0, 0, 0], ["Ga", "2b", 0, 0, 0.5], ["Ga", "2c", 0, 0.5, 0.25], ["Se", "8g", 0.2227, 0.24, 0.64]], "relaxed_in": "r²SCAN+rVV10", "starting_structure": "a calculated one from the Materials Project"}, "values": {"largest_r_pm_per_V": 6.32, "largest_n3r_pm_per_V": 132, "largest_n3r_over_the_permittivity_along_the_field_pm_per_V": 10.7, "of_the_largest_r": {"light_polarised": "at θ = 51° from z and φ = −40° from x", "field": "at θ = 63° from z and φ = −41° from x", "electrons_part_pm_per_V": 4.26, "ions_part_pm_per_V": 2.06, "clamped_permittivity_along_the_field": 12.4, "vibrations_that_give_most": [{"frequency_cm-1": 49, "part_pm_per_V": 1.91, "kinetic_energy": "49% on Hg, 38% on Se and 13% on Ga"}, {"frequency_cm-1": 234, "part_pm_per_V": -0.34, "kinetic_energy": "55% on Ga and 45% on Se"}]}, "r_pm_per_V": {"r41": -5.71, "r63": -4.65, "r51": 0.86, "r13": 0.75}, "electrons_parts_pm_per_V": {"r41": -3.68, "r63": -3.52, "r51": 0.79, "r13": 0.76}, "ions_parts_pm_per_V": {"r41": -2.03, "r63": -1.13, "r51": 0.07, "r13": -0.01}, "refractive_indices_for_light_polarised": {"across c": 2.777, "along c": 2.716}}, "ground_state": {"method": "r²SCAN+rVV10", "program": "dft", "energy_above_hull_meV_per_atom": 0, "magnetic_order": "none"}, "notes_on_the_results": {"notes": ["The electrons' response keeps r²SCAN's own gap, which is about 1.4 eV on its k-mesh, though a mesh can miss the band edges. The cell is clamped, as above its acoustic resonances, so the part that a piezoelectric strain adds is left out.", "The product n³r is largest for about the same light and field as r.", "The ratio of n³r to the clamped permittivity along the field is largest for about the same light and field as r."]}, "run_times": {"this_property": ["r²SCAN DFPT Raman tensors and χ⁽²⁾ with their ground state (7 atoms, 4×4×4 k-mesh, 10×10×10 k-mesh for the density and further k-points of its own for the field's response): 6.6 min on 16 vCPUs (AMD EPYC).", "r²SCAN+rVV10 finite-difference Γ-point phonons with their ground state (7 atoms, 128 k-points): 3.0 min on 4 vCPUs (Intel Xeon 6975P-C).", "r²SCAN DFPT permittivity and Born charges with their ground state (7 atoms, 128 k-points, further k-points of its own for the field's response): 26 s on 16 vCPUs (AMD EPYC).", "Together these used 2.1 vCPU-hours."]}}